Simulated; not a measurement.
{"formula": "Nb3B3C", "space_group": "Cmcm", "property": "Seebeck coefficient against doping and temperature", "of": {"carriers": "electrons"}, "method": {"name": "Boltzmann equation at a constant relaxation time, on r²SCAN's bands with spin–orbit coupling", "program": "The DFT code and BoltzTraP2 26.3.1", "known_error": "In our tests on six undoped semimetals at 300 K, it had the wrong sign in four, and missed the measured coefficients by 9 to 177 μV/K. In later tests with the DFT code on ScAs and WSi₂, whose bands overlap by over 1 eV, it had the right signs, and missed their small coefficients by up to 7 μV/K. Our only test on a doped crystal whose bands overlap by over 0.1 eV in r²SCAN was Cu₃SbSe₄, which is really a semiconductor, and there it missed measured coefficients by up to 340 μV/K."}, "notes": ["Each mass is that of one parabolic band with as many electrons and the same conductivity or Seebeck coefficient. Those are of the electrons alone, and count the undoped crystal's own among them.", "The values without an axis are for grains of all orientations side by side.", "While one sign of carrier conducts, the coefficient depends on how the relaxation time changes with energy, and not on its length. The second set of values has scattering in proportion to the density of states, which in doped crystals missed measurements by more, nearly always falling short, and sometimes had the wrong sign. Among undoped semimetals it had the measured sign in CoSi, NbP, NbAs, TaAs and ScAs, but on r²SCAN's bands not in Fe₂VAl.", "Doping only moves the Fermi level in the static crystal's bands, which is crude at 10²¹ per cm³. Phonon drag and polarons are left out, and whether the crystal can be so doped or so heated isn't calculated."], "caution": "Some of these results are doubtful; see the notes after them.", "structure": {"cell": {"a": 3.265, "b": 28.697, "c": 3.131}, "sites": [["Nb", "4c", 0, 0.0468, 0.25], ["Nb", "4c", 0, 0.7126, 0.25], ["Nb", "4c", 0, 0.862, 0.25], ["B", "4c", 0, 0.421, 0.25], ["B", "4c", 0, 0.4845, 0.25], ["B", "4c", 0, 0.6124, 0.25], ["C", "4c", 0, 0.7877, 0.25]], "relaxed_in": "r²SCAN", "starting_structure": "a measured one from the Crystallography Open Database"}, "values": {"seebeck_coefficient_microvolt_per_K": null}, "ground_state": {"method": "r²SCAN", "program": "dft", "energy_above_hull_meV_per_atom": 2, "magnetic_order": "none"}, "notes_on_the_results": {"notes": ["The interpolation misses further points by about 17 meV, which is more than our check allows. So the figures are only a guide, and aren't counted as this crystal's values.", "The undoped crystal's own electrons and holes change the coefficient by 10 μV/K or more up to 10²¹ per cm³ at 300 K, up to 10²¹ at 600 K and up to 10²¹ at 900 K, and the second set's often at heavier doping and lower temperature too. Those values hang on the overlap, and on giving electrons and holes the same relaxation time. r²SCAN can close a real gap.", "The bands have an overlap of 1.72 eV, against an overlap of 1.69 eV without spin–orbit coupling. A narrow gap or an overlap can change much with the method, and these results with it.", "Within 0.3 eV of their bottom, the conduction bands have minima at a point near k = (0, 0.22, 0.13) (2 valleys), at a point near k = (0, 0.85, 0.13) (2 valleys, 0.01 eV higher), at a point near k = (0.07, 0, 0.16) (4 valleys, 0.01 eV higher), at a point near k = (0, 0, 0.21) (2 valleys, 0.03 eV higher) and further off at other points. Here k is in the reciprocal axes of the conventional cell. Valleys with a barrier of under 15 meV between them count as one.", "BoltzTraP2 interpolated the bands from 819 k-points that symmetry leaves distinct, and misses further points in and around the overlap by about 17 meV.", "If the real crystal has a gap, even HSE06 may leave it too narrow or closed, since the structure was relaxed without one, which can move the bonds that set it.", "The undoped values hang on the overlap, and the coefficient above all on the assumption that electrons and holes have the same relaxation time.", "The highest power factor is sought among the dopings of 10¹⁷ to 10²¹ per cm³ that give the coefficient the carriers' own sign, and leave the Fermi level within 0.5 eV of the overlap. At 300, 600 and 900 K it is still rising at one of those limits. At 300, 600 and 900 K its coefficient is under 100 μV/K in size, so the carriers' own conduction of heat would leave a poor thermoelectric."]}, "run_times": {"this_property": ["r²SCAN+SOC single point with band energies, 4 runs (14 atoms, 324 k-points): from 37 s (bands at 60 k-points) to 48 s (bands at 259 k-points) on 16 vCPUs (AMD EPYC), summing to 2.9 min.", "BoltzTraP2, band interpolation and Boltzmann transport (14 atoms, 17 bands, 819 irreducible k-points): 28 s on 4 vCPUs (AMD EPYC).", "BoltzTraP2, band interpolation and search for valleys (14 atoms, 17 bands, 819 irreducible k-points): 23 s on 4 vCPUs (AMD EPYC).", "Together these used 50 vCPU-minutes."]}}